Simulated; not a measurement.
{"formula": "RbScPb", "space_group": "P4/nmm", "property": "refractive index and optical absorption", "method": {"name": "r²SCAN by independent particles, moved to HSE06's gap, without excitons, local fields, phonons or spin–orbit coupling", "program": "dft", "known_error": "In our tests on 54 crystals with direct gaps over 1.2 eV, it missed the refractive index measured below the gap by 3% on average, while Abbe numbers were about a quarter too high, and absorption near the edge was often only half the measured."}, "notes": ["If p, d or f levels of Pb form a band edge, spin–orbit coupling mixes them, which can brighten a weak or forbidden transition, though not one that parity forbids, and can shrink the spread between polarisations.", "The onsets share the error of HSE06's gap. In our tests on 56 compounds of Tl, Pb or Bi, HSE06 without spin–orbit coupling missed the measured gap by 0.5 eV on average, and was usually too wide.", "Coordinates of k are in the reciprocal axes of the conventional cell.", "The remaining notes are on the crystal's structure and ground state.", "Without spin–orbit coupling, the gap in r²SCAN of a compound of Pb, Bi or Po can be far wider than the real one, as it is in PbTe and Bi₂Te₃.", "With spin–orbit coupling a gap in r²SCAN is usually too narrow, so it needn't be nearer the real one than the gap without."], "caution": "Some of these results are doubtful; see the notes after them.", "values": {"refractive_index_at_long_wavelengths": 3.29, "electronic_permittivity": 10.8, "refractive_index_at_589_nm": 3.5, "refractive_index_at_589_nm_by_polarisation": {"across c": 3.72, "along c": 3.0}, "birefringence_at_long_wavelengths": 0.581, "birefringence_at_589_nm": 0.724, "abbe_number": null, "onset_of_direct_absorption_at_1_per_μm_eV": 1.19, "onset_above_band_gap_eV": 0.05, "onset_of_direct_absorption_at_10_per_μm_eV": 1.41, "direct_absorption_at_589_nm_per_μm": 28, "efficiency_of_an_ideal_solar_cell_0.5_μm_thick_by_direct_absorption_percent": 31.5}, "structure": {"origin_choice": 2, "cell": {"a": 5.213, "c": 8.353}, "sites": [["Rb", "2c", 0.25, 0.25, 0.3645], ["Sc", "2a", 0.75, 0.25, 0], ["Pb", "2c", 0.25, 0.25, 0.8308]], "relaxed_in": "r²SCAN", "starting_structure": "a calculated one from the Alexandria database"}, "ground_state": {"method": "r²SCAN", "program": "dft", "energy_above_hull_meV_per_atom": 15, "magnetic_order": "none"}, "notes_on_the_results": {"notes": ["Every transition is moved up by 0.26 eV, which makes the least direct gap 1.14 eV, as in HSE06. That is also its band gap.", "The transition across r²SCAN's least direct gap, at a point near k = (0.37, 0.37, 0), is weak: its Kane energy 2|p|²/m is 0.13 eV, as a mean over polarisations (0.00 across c and 0.40 along c). The first transition at that point whose mean Kane energy is 1 eV or more lies 1.40 eV higher.", "Some polarisation reaches 1 per μm at 1.14 eV, and at 1.28 eV all of them do, a spread of 0.14 eV. By axis, it is first reached at 1.28 eV across c and 1.14 eV along c.", "Up to 8 eV, the mean ε₂, smoothed by 0.1 eV, has 5 peaks, of which the lowest in energy and the most prominent are 14 at 1.6 eV, 13 at 2.5 eV, 8.7 at 3.3 eV and 7.6 at 5.3 eV.", "Light of 589 nm lies above the direct gap, so the index there is the real part of a complex one, which we haven't tested and which can change fast with the wavelength. The mean index doesn't rise from 656 nm to 486, where it is 3.09 and 3.08, so it has no Abbe number.", "Sunlight (AM1.5G) offers 43.1 mA/cm² above the band gap of 1.14 eV, of which a film 500 nm thick on a mirror, with no reflection at its front, absorbs 40.5. With only the radiative loss of a perfect absorber with that gap, a film's efficiency would be 31.5%.", "Spin–orbit coupling, which is left out, narrows the least direct gap by 0.16 eV, and may move the onsets by as much."]}, "run_times": {"this_property": ["HSE06 single point with band energies (6 atoms, 64 k-points, bands at 2 k-points): 21 s on 16 vCPUs (Intel Xeon).", "r²SCAN single point with independent-particle optics (6 atoms, 150 k-points, 75-point k-mesh for the optics, 83 bands, k·p interpolation between the k-points): 29 s on 4 vCPUs (Intel Xeon).", "r²SCAN single point with independent-particle optics (6 atoms, 150 k-points, 1 k-point for the optics, 21 empty bands): 13 s on 4 vCPUs (Intel Xeon).", "Together these used 8.4 vCPU-minutes."]}}